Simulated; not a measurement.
{"formula": "UOTe", "space_group": "P4/nmm", "property": "orbital make-up of the electronic states", "method": {"name": "r²SCAN, with Löwdin's projections of the states", "program": "our DFT code", "known_error": "In our tests on 61 crystals, our DFT code and VASP agreed within 0.05 eV on a centre and 1 point on a share nine times in ten, but another choice of orbitals often changes a share by 10 to 60% of itself, and typically moves a centre by 0.1 eV, or by 0.3 for an early metal's d and 0.7 for a metal's p."}, "notes": ["Our DFT code projects the states on free atoms' orbitals, made orthogonal by Löwdin's method, and our own script averages over energy, so counts and shares are approximate.", "A shell's centre is the mean energy of the middle 80% of its filled states, over all its element's atoms, and its marks are the means around their 10% and 90% points. Its count includes its share of the bonds, so a formally empty shell has one too.", "What a shell has below the lowest energy that is counted, as in the 2s bands of N, O and F, is left out, so its count can be short.", "Energies are from the Fermi level, and states are counted down to −12 eV, or −17 for Te 5s. A shell may have gaps between its marks, so its centre is a mean and needn't be a level. Weight in a distant band can pull a mark far out, and the centre too.", "In reality the 5f states of U are much changed by spin–orbit coupling and by correlation, which are left out, so their figures are only a rough guide.", "Densities of states are of both spins, and are converged to about 5%, except beside narrow peaks and in dips. Those at the Fermi level are averaged over about 0.1 eV, so beside a steep edge they take in its tail.", "The rest of the states lies in shells that aren't named, such as most elements' outer s, or in no orbital, as between the atoms. Most metals' empty p shells aren't projected on, so their neighbours' counts and shares take in part of that weight.", "The d shell of U is wide enough to take in part of the neighbours' states, so its weight in the filled states and at the Fermi level can be too high.", "These states are calculated without spin–orbit coupling, which would split Te 5p.", "The remaining notes are on the crystal's structure and ground state.", "A partly filled 5f shell has several states in r²SCAN, and a calculation can end in one that is up to 0.1 eV per atom above the lowest, with another gap and another ranking of the magnetic orders. In our tests, r²SCAN's volumes for metals with moments on uranium ran from 4% too small to 7% too large.", "DFT can miss strong correlation in the 5f bands of uranium, so the real states at the Fermi level may be quite different.", "Without a U, r²SCAN can turn an insulating oxide or halide with moments into a metal.", "r²SCAN can give a metal moments that are too large, or that the real one lacks, and can choose the wrong order."], "caution": "The crystal's structure or ground state is in some doubt; see the notes after the results.", "structure": {"origin_choice": 2, "cell": {"a": 4.035, "c": 7.634}, "sites": [["U", "2c", 0.25, 0.25, 0.1618], ["O", "2a", 0.75, 0.25, 0], ["Te", "2c", 0.25, 0.25, 0.6388]], "relaxed_in": "r²SCAN", "starting_structure": "a measured one from the Crystallography Open Database"}, "values": {"filled_shells": {"U 6d": {"electrons_per_atom": 1.9, "centre_eV": -4.47, "lower_mark_eV": -9.2, "upper_mark_eV": -1.0}, "U 5f": {"electrons_per_atom": 2.9, "centre_eV": -0.86, "lower_mark_eV": -4.2, "upper_mark_eV": -0.3}, "O 2p": {"electrons_per_atom": 4.6, "centre_eV": -5.38, "lower_mark_eV": -6.1, "upper_mark_eV": -3.8}, "Te 5s": {"electrons_per_atom": 1.7, "centre_eV": -10.7, "lower_mark_eV": -11.5, "upper_mark_eV": -8.3}, "Te 5p": {"electrons_per_atom": 4.2, "centre_eV": -2.22, "lower_mark_eV": -4.2, "upper_mark_eV": -0.7}}, "states_at_the_fermi_level_per_eV_per_atom": 0.23, "mean_states_per_eV_per_atom_in_ranges_from_the_fermi_level": {"−1.5 to 0 eV": 0.95, "−0.3 to 0 eV": 0.61, "0 to 0.3 eV": 0.2, "0 to 1.5 eV": 0.97}, "shares_at_the_fermi_level_percent": {"U 5f": 48, "Te 5p": 36, "U 6d": 8, "O 2p": 4, "Te 5s": 2, "the rest": 2}, "states_at_the_fermi_level_per_eV_per_atom_of_its_element": {"U 6d": 0.057, "U 5f": 0.33, "O 2p": 0.026, "Te 5s": 0.013, "Te 5p": 0.25}}, "ground_state": {"method": "r²SCAN", "program": "our DFT code", "energy_above_hull_meV_per_atom": 0, "magnetic_order": "ferromagnetic"}, "notes_on_the_results": {"notes": ["Within 1.5 eV of the Fermi level the density of states, per eV and atom and averaged over about 0.1 eV, is highest (2.25) at −0.40 eV. It stays above half of that from −0.58 to −0.28 eV. Within 1.5 eV of the Fermi level it is lowest (0.17) at +0.10 eV.", "The remaining notes are on the crystal's structure and ground state.", "The ground state's moments on uranium are the spins alone, without the orbital moments that spin–orbit coupling brings. The real moments on uranium, and their order, may be quite different, and in many such metals they vanish.", "Spin–orbit coupling takes the ground state's density of states at the Fermi level from 0.23 to 0.17 per eV per atom."]}, "run_times": {"this_property": ["Our DFT code, r²SCAN single point with density of states (6 atoms, 405 k-points, 2,304-point k-mesh for the density of states, spin-polarised): 24 s on 16 vCPUs (AMD EPYC)."]}}